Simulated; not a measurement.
{"formula": "YBiO2I2", "space_group": "P4mm", "property": "one free layer's structure and bands, and the energy to peel it off the crystal", "method": {"name": "r²SCAN+rVV10, with HSE06 for the gap that is marked so", "program": "dft", "known_error": "In our tests its exfoliation energies lay within the wide scatter of measurements for three crystals and 35% under the one measurement for a fourth, the gaps of 11 monolayers were on average a fifth narrower than tunnelling spectra give on a substrate (which itself narrows them), and the ionisation energies of three dichalcogenides were within 0.15 eV of the usual values on a substrate, so that with the narrow gaps their affinities came out 0.4 to 0.6 eV too large, while wide-gap BN's ionisation energy was 1.5 eV too small. Those tests were all without HSE06."}, "notes": ["A layer's two faces differ, and the crystal's layers all point one way, so the free layer's energy includes that of the field across it, which the crystal lacks.", "The layer is polar, so its ionisation energies and affinities are for its lower face and then its upper one, by the heights in its structure.", "The layer's other figures leave out spin–orbit coupling.", "The shortest contact between the crystal's layers is I–I.", "The layer was relaxed with about 14 Å of vacuum between its images, keeping its symmetry, and wasn't tested for distortions or unstable vibrations. Its cell is converged to about 0.3% by its stress, with any steps made between relaxations in fixed cells.", "The space group and the ground state are the bulk crystal's, as are the sizes of the errors in the later notes, though their warnings about the method hold for the layer too.", "The remaining notes are on the crystal's structure and ground state.", "Without spin–orbit coupling, a wide gap in r²SCAN+rVV10 of an oxide of Bi is typically within about 10% of the measured edge of absorption.", "With spin–orbit coupling a gap in r²SCAN+rVV10 is usually too narrow, so it needn't be nearer the real one than the gap without."], "caution": "Some of these results are doubtful; see the notes after them.", "values": {"exfoliation_energy_meV_per_Å2": 17.1, "exfoliation_energy_meV_per_atom": 45, "layer_band_gap_eV": 2.3, "layer_gap_is_direct": false, "layer_least_direct_gap_eV": 2.85, "layer_valence_top_at": "X", "layer_conduction_bottom_at": "Γ", "layer_band_gap_hse06_eV": 2.73, "layer_band_gap_with_spin_orbit_eV": 1.77, "layer_ionisation_energy_eV": [6.13, 6.52], "layer_electron_affinity_eV": [3.83, 4.22], "layer_step_in_vacuum_level_eV": 0.39, "layer_magnetic_order": "none", "layer_thickness_between_outermost_nuclei_Å": 6.06, "layer_strain_when_freed_percent": 0.0, "layer_spacing_in_the_crystal_Å": 9.22, "shortest_contact_between_layers_Å": 4.23}, "structure": {"free_layer": {"layer_group_in_its_standard_setting": "p4mm", "cell": {"a": 3.955, "b": 3.955, "gamma": 90.0}, "columns": ["element", "x", "y", "height_Å"], "atoms": [["Y", 0.0, 0.0, -1.151], ["Bi", 0.5, 0.5, 1.154], ["O", 0.0, 0.5, -0.08], ["O", 0.5, 0.0, -0.08], ["I", 0.5, 0.5, -3.03], ["I", 0.0, 0.0, 3.03]], "relaxed_in": "r²SCAN+rVV10"}, "bulk_crystal": {"cell": {"a": 3.955, "c": 9.221}, "sites": [["Y", "1a", 0, 0, 0], ["Bi", "1b", 0.5, 0.5, 0.25], ["O", "2c", 0.5, 0, 0.1173], ["I", "1a", 0, 0, 0.4543], ["I", "1b", 0.5, 0.5, 0.7989]], "relaxed_in": "r²SCAN+rVV10", "starting_structure": "a calculated one from the Open Quantum Materials Database"}}, "ground_state": {"method": "r²SCAN+rVV10", "program": "dft", "energy_above_hull_meV_per_atom": 20, "magnetic_order": "none"}, "notes_on_the_results": {"notes": ["Where the edges lie is less sure than the gap, since other valleys may come close.", "In HSE06, by the DFT code, at the same positions and without spin–orbit coupling or a dipole correction, the layer's gap is 2.73 eV, indirect by 0.58 eV. The crystal's gap in HSE06 is 2.65 eV.", "In the DFT code's r²SCAN+rVV10, with no dipole correction, the layer's gap is 1.77 eV with spin–orbit coupling and 2.31 eV without."]}, "run_times": {"this_property": ["r²SCAN+rVV10 single point, 5 runs (6 atoms): from 8 s (108 k-points) to 15 s (36 k-points, cell with vacuum) on 4 vCPUs (Intel Xeon), summing to 53 s.", "r²SCAN+rVV10 relaxation in a fixed cell, 2 runs (6 atoms, 36 k-points, cell with vacuum, 5 steps): 16 to 18 s each on 4 vCPUs (Intel Xeon).", "r²SCAN+rVV10 single point with band energies, 4 runs (6 atoms, cell with vacuum): from 12 s (36 k-points, bands at 22 k-points) to 36 s (32 k-points, bands at 48 k-points) on 4 vCPUs (Intel Xeon), summing to 93 s.", "HSE06 single point with band energies (6 atoms, 36 k-points, bands at 2 k-points): 30 s on 16 vCPUs (Intel Xeon).", "HSE06 single point (6 atoms, 64 k-points): 21 s on 16 vCPUs (Intel Xeon).", "r²SCAN+rVV10+SOC single point with band energies, 2 runs (6 atoms, 25 k-points, cell with vacuum): 11 s (with a search for the band edges over many further k-points) and 20 s (bands at 12 k-points) on 16 vCPUs (Intel Xeon).", "Together these used 34 vCPU-minutes."]}}